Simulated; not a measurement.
{"material": "amorphous SiO₂/largely crystalline HfO₂ with an oxide layer of 75% B and 25% Ba", "family": "dipole layers between amorphous silica and largely crystalline hafnia", "design": {"dopant": "B", "codopant": "Ba", "share": 25}, "added_cations_1e14_per_cm2": {"B": 5.44, "Ba": 1.81}, "method": "Learned potentials made this structure. NEP89 quenched the two films, and PET-MAD relaxed them, and then, with every mass set to 25 u, melted the middle of the stack at 5000 K, held it at 3200 K for 4.5 ps, cooled it to 1400 K in 9 ps and then to 100 K, and relaxed it. r²SCAN at 500 eV (PAW, Γ point, dipole correction) then relaxed it for up to 12 steps, towards 0.12 eV/Å. Atoms tagged 0 stayed where the potentials put them, and those tagged 2 moved as one body. The undoped stacks' and crystalline oxides' values were calculated beforehand in the DFT code, with the same PAW files. A threshold shift is the vacuum step of a blank, which is the same stack with a layer of HfO₂, less this stack's.", "check_against_measurements": "This method missed its check: for six elements, differences between mean shifts were 0.32 V off, where 0.25 was allowed and predicting no change gives 0.44. That supports a large change's direction, and not its size. The other quantities are unchecked. No measured shift was compared for B. No measured shift was compared for Ba.", "limits": "There is no silicon channel, gate metal or fixed charge, and the layer was put at the interface by hand. The potentials have no explicit long-range electrostatics. PET-MAD's energies favour large dipoles more than r²SCAN's do, so it probably exaggerates differences between layers. The slab's free faces can set its gap. The melt's height is fixed by an assumed volume for each oxide, which the added thickness mostly repeats.", "note": "This is one small glass. Its step scatters from glass to glass by 0.6 to 1.2 V, depending on the layer, so only the mean of many is a prediction. A state's shares are as the DFT code divides it among the atoms, and another division would give other shares.", "zero_of_the_shifts": "The blank only adds HfO₂ to HfO₂, which should shift nothing, yet its vacuum step lies 0.26 ± 0.05 V from that of the stack with no layer, for an unknown cause. So the zero of these shifts is unsure by about that much, and those from the blank were mostly more negative than the measured ones.", "threshold_shift_of_all_cells_V": {"mean": -0.662, "standard_error": 0.083, "cells": 128, "mean_from_the_stack_with_no_layer": -0.397}, "r2SCAN": {"vacuum_step_hafnia_less_silica_eV": -0.423, "slab_gap_eV": 4.276, "highest_filled_state_shares": {"O": 0.94, "Si": 0.01, "Hf": 0.0, "B": 0.04, "Ba": 0.02}, "lowest_empty_state_shares": {"O": 0.41, "Si": 0.0, "Hf": 0.59, "B": 0.0, "Ba": 0.0}, "threshold_shift_V": -0.493, "largest_force_left_eV_per_angstrom": 0.048, "dopants": {"B": {"effective_coordination_number": 2.92, "oxygen_bond_angstrom": 1.372, "share_of_its_oxygens_on_Si": 0.41, "share_of_its_oxygens_on_Hf": 0.53}, "Ba": {"effective_coordination_number": 5.27, "oxygen_bond_angstrom": 2.741, "share_of_its_oxygens_on_Si": 0.33, "share_of_its_oxygens_on_Hf": 0.67}}, "Si_O_Si_bridges": 44, "oxygens_on_one_Si": 8, "O_O_bonds": 0}, "structure_from_the_learned_potentials": {"cell_angstrom": [10.5, 10.5, 29.0], "elements": "O O O O O O O O O O Si O O Si O Si O Si Si Si O O Si O Si Si O O O O O O O O O Si Si Si Si O O O O Si Si Si Si O O O O O O Si O Si Si Si O Si Si O O O Si O O O O O O O O O Hf O O Hf O O O O Hf Hf O Hf Hf O O O O O O O Hf Hf Hf O O O Hf O O O O Hf O O O O O Hf Hf O O O O Hf O O O Hf Hf O O Hf Hf O O O Hf O Hf O O Hf Hf O Hf O Hf O O O B O Ba B B B O O O O O B O B Ba O O O O", "tags": "1111110101100110011011001100011111101000000011001010110101000101010000002122121222221111211211111221122111122212122222112121221122222111112122111111111111111111111", "positions_angstrom": [[1.366, 6.537, 15.13], [5.525, 6.548, 12.747], [9.068, 9.894, 10.592], [1.067, 0.562, 10.217], [9.705, 5.599, 11.165], [0.905, 4.228, 13.967], [4.453, 9.65, 6.777], [0.495, 1.659, 13.963], [8.537, 1.467, 6.329], [8.214, 7.384, 9.968], [4.358, 5.533, 12.19], [7.376, 3.233, 5.016], [0.946, 4.693, 7.018], [3.96, 2.556, 12.209], [5.911, 0.158, 10.647], [6.876, 3.673, 8.939], [5.668, 2.308, 6.541], [5.936, 0.234, 12.273], [1.63, 2.11, 10.342], [7.638, 4.477, 6.057], [7.508, 4.739, 9.987], [6.974, 2.13, 9.42], [7.037, 1.801, 5.801], [3.736, 7.984, 8.836], [0.008, 0.676, 15.151], [10.28, 10.275, 9.564], [4.227, 7.091, 6.43], [0.634, 2.072, 6.609], [2.06, 8.692, 6.911], [10.112, 7.899, 11.722], [4.759, 3.967, 12.067], [4.057, 6.006, 10.637], [7.398, 0.303, 12.92], [0.849, 2.826, 11.6], [10.049, 1.455, 16.471], [10.15, 5.696, 7.041], [8.704, 8.408, 11.129], [1.544, 3.213, 7.347], [5.978, 0.838, 9.188], [6.539, 0.26, 5.424], [0.088, 8.867, 8.743], [5.784, 6.479, 8.406], [7.687, 3.846, 7.555], [4.573, 2.698, 7.667], [6.002, 7.966, 12.122], [4.801, 7.036, 9.596], [0.469, 8.68, 7.161], [9.09, 5.178, 5.916], [5.677, 7.977, 10.553], [5.279, 3.87, 8.581], [5.336, 9.284, 12.813], [10.352, 9.984, 6.385], [3.193, 2.132, 10.833], [1.229, 2.829, 13.196], [9.738, 0.863, 8.516], [1.659, 5.661, 13.785], [5.798, 6.813, 6.799], [8.704, 5.843, 9.898], [4.536, 1.378, 8.623], [9.944, 0.983, 6.915], [3.575, 8.362, 7.247], [7.603, 8.2, 12.315], [6.461, 5.6, 5.97], [2.832, 2.661, 13.353], [6.073, 9.755, 6.64], [4.996, 1.447, 12.72], [9.519, 5.755, 8.535], [6.605, 8.215, 6.488], [3.15, 3.108, 7.006], [6.627, 10.364, 8.056], [1.504, 2.949, 8.935], [10.481, 7.232, 6.644], [4.666, 1.327, 22.167], [0.67, 7.576, 17.137], [1.164, 8.048, 23.557], [1.161, 9.302, 21.973], [6.248, 2.675, 19.88], [6.413, 5.463, 22.456], [9.914, 2.742, 19.987], [1.166, 6.576, 22.169], [6.412, 4.089, 23.926], [8.16, 9.304, 21.974], [9.913, 5.465, 22.456], [4.666, 2.796, 23.558], [1.236, 2.461, 18.36], [1.249, 3.994, 19.78], [9.959, 1.304, 18.513], [9.939, 5.23, 20.272], [8.163, 6.579, 22.166], [6.182, 6.057, 16.496], [5.778, 0.507, 16.392], [1.167, 4.051, 21.977], [6.398, 7.964, 20.071], [6.634, 0.03, 20.312], [2.746, 7.098, 17.478], [1.062, 9.195, 19.912], [2.833, 1.153, 18.658], [2.915, 1.649, 23.984], [2.913, 4.09, 23.935], [4.557, 2.051, 17.643], [8.135, 3.716, 19.856], [9.909, 1.65, 23.984], [2.916, 6.9, 23.984], [8.194, 5.083, 18.374], [9.986, 7.932, 19.788], [6.501, 6.433, 18.642], [2.576, 7.972, 19.394], [6.413, 9.34, 23.932], [8.164, 1.332, 22.158], [4.664, 6.579, 22.165], [2.985, 8.764, 16.392], [9.911, 0.214, 22.457], [4.621, 3.96, 19.893], [6.412, 6.898, 23.983], [9.914, 6.9, 23.982], [4.67, 9.303, 21.971], [4.661, 4.051, 21.975], [2.913, 0.214, 22.456], [2.804, 10.406, 20.365], [8.105, 2.352, 18.235], [1.163, 1.327, 22.173], [4.497, 8.812, 19.849], [4.665, 8.048, 23.556], [4.639, 10.332, 18.671], [2.914, 9.341, 23.925], [8.164, 2.798, 23.553], [6.426, 1.078, 18.576], [6.399, 5.223, 20.331], [8.164, 4.056, 21.971], [6.418, 1.647, 23.981], [8.163, 8.049, 23.557], [9.912, 4.092, 23.928], [6.416, 0.211, 22.456], [2.975, 5.149, 20.357], [9.145, 10.47, 14.494], [9.856, 6.371, 18.469], [8.135, 9.081, 19.787], [8.076, 7.647, 18.16], [1.164, 2.8, 23.561], [8.086, 10.318, 18.173], [2.914, 5.462, 22.461], [9.909, 9.341, 23.929], [9.833, 10.486, 20.262], [5.098, 4.799, 18.095], [10.436, 6.584, 11.782], [1.248, 10.132, 15.429], [7.242, 8.863, 15.897], [0.352, 6.738, 16.071], [2.465, 9.951, 16.047], [4.576, 1.02, 16.69], [3.745, 5.75, 16.391], [8.13, 2.165, 14.203], [3.216, 5.606, 13.344], [9.687, 6.089, 16.198], [4.704, 7.45, 18.296], [8.218, 0.914, 13.866], [3.108, 2.645, 19.961], [4.983, 5.506, 16.868], [8.402, 3.81, 15.924], [3.22, 0.636, 16.401], [1.046, 6.319, 12.471], [1.216, 5.435, 18.34], [1.133, 10.427, 18.348]]}, "structure_after_r2SCAN": {"cell_angstrom": [10.5, 10.5, 29.0], "elements": "O O O O O O O O O O Si O O Si O Si O Si Si Si O O Si O Si Si O O O O O O O O O Si Si Si Si O O O O Si Si Si Si O O O O O O Si O Si Si Si O Si Si O O O Si O O O O O O O O O Hf O O Hf O O O O Hf Hf O Hf Hf O O O O O O O Hf Hf Hf O O O Hf O O O O Hf O O O O O Hf Hf O O O O Hf O O O Hf Hf O O Hf Hf O O O Hf O Hf O O Hf Hf O Hf O Hf O O O B O Ba B B B O O O O O B O B Ba O O O O", "tags": "1111110101100110011011001100011111101000000011001010110101000101010000002122121222221111211211111221122111122212122222112121221122222111112122111111111111111111111", "positions_angstrom": [[1.321, 6.705, 14.81], [5.612, 6.484, 12.676], [9.116, 9.88, 10.63], [1.076, 0.566, 10.211], [9.705, 5.582, 11.142], [0.887, 4.326, 13.83], [4.453, 9.65, 6.777], [0.575, 1.664, 13.744], [8.537, 1.467, 6.329], [8.247, 7.396, 9.991], [4.421, 5.491, 12.133], [7.376, 3.233, 5.016], [0.946, 4.693, 7.018], [3.965, 2.561, 12.17], [5.889, 0.15, 10.638], [6.876, 3.673, 8.939], [5.668, 2.308, 6.541], [5.865, 0.201, 12.264], [1.643, 2.112, 10.323], [7.638, 4.477, 6.057], [7.495, 4.752, 9.977], [6.976, 2.128, 9.413], [7.037, 1.801, 5.801], [3.736, 7.984, 8.836], [0.041, 0.734, 14.938], [10.292, 10.277, 9.569], [4.227, 7.091, 6.43], [0.634, 2.072, 6.609], [2.06, 8.692, 6.911], [10.116, 7.851, 11.808], [4.836, 3.928, 11.996], [4.09, 5.982, 10.598], [7.299, 0.282, 12.949], [0.869, 2.922, 11.501], [10.059, 1.591, 16.19], [10.15, 5.696, 7.041], [8.738, 8.399, 11.172], [1.544, 3.213, 7.347], [5.978, 0.838, 9.188], [6.539, 0.26, 5.424], [0.088, 8.867, 8.743], [5.784, 6.479, 8.406], [7.687, 3.846, 7.555], [4.573, 2.698, 7.667], [6.015, 7.94, 12.099], [4.807, 7.04, 9.587], [0.469, 8.68, 7.161], [9.09, 5.178, 5.916], [5.697, 7.976, 10.531], [5.279, 3.87, 8.581], [5.296, 9.231, 12.779], [10.352, 9.984, 6.385], [3.205, 2.11, 10.802], [1.242, 2.924, 13.091], [9.738, 0.863, 8.516], [1.704, 5.721, 13.586], [5.798, 6.813, 6.799], [8.7, 5.843, 9.897], [4.536, 1.378, 8.623], [9.944, 0.983, 6.915], [3.575, 8.362, 7.247], [7.605, 8.212, 12.328], [6.461, 5.6, 5.97], [2.844, 2.795, 13.284], [6.073, 9.755, 6.64], [4.914, 1.396, 12.721], [9.519, 5.755, 8.535], [6.605, 8.215, 6.488], [3.15, 3.108, 7.006], [6.627, 10.364, 8.056], [1.504, 2.949, 8.935], [10.481, 7.232, 6.644], [4.684, 1.478, 21.829], [0.629, 7.708, 16.833], [1.182, 8.2, 23.219], [1.179, 9.453, 21.636], [6.249, 2.81, 19.543], [6.43, 5.615, 22.118], [9.918, 2.906, 19.667], [1.184, 6.728, 21.831], [6.43, 4.24, 23.589], [8.178, 9.455, 21.636], [9.931, 5.617, 22.118], [4.683, 2.948, 23.22], [1.25, 2.612, 18.048], [1.264, 4.14, 19.451], [9.967, 1.461, 18.216], [9.965, 5.391, 19.93], [8.181, 6.731, 21.828], [6.15, 6.256, 16.17], [5.79, 0.607, 16.046], [1.184, 4.202, 21.639], [6.403, 8.124, 19.729], [6.67, 0.197, 19.98], [2.697, 7.141, 17.255], [1.058, 9.352, 19.586], [2.841, 1.292, 18.329], [2.933, 1.8, 23.646], [2.931, 4.241, 23.597], [4.557, 2.139, 17.303], [8.123, 3.854, 19.522], [9.926, 1.802, 23.646], [2.933, 7.052, 23.646], [8.197, 5.214, 18.043], [9.986, 8.092, 19.45], [6.5, 6.573, 18.319], [2.542, 8.099, 19.118], [6.431, 9.492, 23.594], [8.182, 1.483, 21.82], [4.681, 6.73, 21.827], [2.986, 8.813, 16.166], [9.929, 0.366, 22.119], [4.638, 4.096, 19.561], [6.43, 7.049, 23.645], [9.931, 7.051, 23.644], [4.687, 9.454, 21.634], [4.678, 4.203, 21.638], [2.931, 0.366, 22.118], [2.817, 10.554, 20.024], [8.11, 2.496, 17.911], [1.18, 1.478, 21.836], [4.48, 8.926, 19.537], [4.683, 8.199, 23.218], [4.67, 10.42, 18.342], [2.932, 9.492, 23.587], [8.181, 2.95, 23.215], [6.439, 1.206, 18.245], [6.414, 5.365, 19.999], [8.181, 4.207, 21.633], [6.436, 1.798, 23.643], [8.18, 8.2, 23.22], [9.93, 4.243, 23.59], [6.434, 0.363, 22.118], [2.996, 5.303, 20.0], [9.181, 10.537, 14.284], [9.832, 6.521, 18.148], [8.141, 9.23, 19.457], [8.08, 7.778, 17.841], [1.181, 2.951, 23.223], [8.087, 10.448, 17.832], [2.932, 5.613, 22.123], [9.926, 9.493, 23.591], [9.839, 10.644, 19.932], [5.169, 4.878, 17.738], [10.501, 6.553, 11.694], [1.228, 10.156, 15.227], [7.257, 8.972, 15.569], [0.316, 6.881, 15.762], [2.464, 9.99, 15.812], [4.58, 1.089, 16.369], [3.721, 5.848, 16.122], [8.302, 2.271, 13.814], [3.282, 5.597, 13.267], [9.658, 6.21, 15.873], [4.649, 7.482, 18.074], [8.273, 0.982, 13.665], [3.132, 2.788, 19.621], [4.98, 5.637, 16.554], [8.282, 3.964, 15.581], [3.231, 0.685, 16.091], [1.223, 6.259, 12.151], [1.229, 5.577, 17.997], [1.142, 10.58, 18.02]]}, "run_times": ["melt and quench of 2 cells with the learned potential PET-MAD, 64 runs (163 atoms): 2,264 to 5,945 s each on 4 vCPUs (AMD EPYC, Intel Xeon).", "r²SCAN relaxation, 128 runs (163 atoms): 100 to 1,123 s each on 16 vCPUs (AMD EPYC, Intel Xeon).", "HSE06 single point, 4 runs (163 atoms): 363 to 443 s each on 16 vCPUs (AMD EPYC)."]}